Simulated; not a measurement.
{"material": "amorphous SiO₂/largely crystalline HfO₂ with an oxide layer of Ga", "family": "dipole layers between amorphous silica and largely crystalline hafnia", "design": {"dopant": "Ga", "codopant": null, "share": 50}, "added_cations_1e14_per_cm2": {"Ga": 7.26}, "method": "Learned potentials made this structure. NEP89 quenched the two films, and PET-MAD relaxed them, and then, with every mass set to 25 u, melted the middle of the stack at 5000 K, held it at 3200 K for 4.5 ps, cooled it to 1400 K in 9 ps and then to 100 K, and relaxed it. r²SCAN at 500 eV (PAW, Γ point, dipole correction) then relaxed it for up to 12 steps, towards 0.12 eV/Å. Atoms tagged 0 stayed where the potentials put them, and those tagged 2 moved as one body. The undoped stacks' and crystalline oxides' values were calculated beforehand in the DFT code, with the same PAW files. A threshold shift is the vacuum step of a blank, which is the same stack with a layer of HfO₂, less this stack's.", "check_against_measurements": "This method missed its check: for six elements, differences between mean shifts were 0.32 V off, where 0.25 was allowed and predicting no change gives 0.44. That supports a large change's direction, and not its size. The other quantities are unchecked. No measured shift was compared for Ga.", "limits": "There is no silicon channel, gate metal or fixed charge, and the layer was put at the interface by hand. The potentials have no explicit long-range electrostatics. PET-MAD's energies favour large dipoles more than r²SCAN's do, so it probably exaggerates differences between layers. The slab's free faces can set its gap. The melt's height is fixed by an assumed volume for each oxide, which the added thickness mostly repeats.", "note": "This is one small glass. Its step scatters from glass to glass by 0.6 to 1.2 V, depending on the layer, so only the mean of many is a prediction. A state's shares are as the DFT code divides it among the atoms, and another division would give other shares.", "zero_of_the_shifts": "The blank only adds HfO₂ to HfO₂, which should shift nothing, yet its vacuum step lies 0.26 ± 0.05 V from that of the stack with no layer, for an unknown cause. So the zero of these shifts is unsure by about that much, and those from the blank were mostly more negative than the measured ones.", "threshold_shift_of_all_cells_V": {"mean": 0.137, "standard_error": 0.067, "cells": 128, "mean_from_the_stack_with_no_layer": 0.402}, "r2SCAN": {"vacuum_step_hafnia_less_silica_eV": -1.568, "slab_gap_eV": 3.739, "highest_filled_state_shares": {"O": 0.94, "Si": 0.0, "Hf": 0.01, "Ga": 0.04}, "lowest_empty_state_shares": {"O": 0.52, "Si": 0.01, "Hf": 0.08, "Ga": 0.38}, "threshold_shift_V": -0.431, "largest_force_left_eV_per_angstrom": 0.687, "dopants": {"Ga": {"effective_coordination_number": 3.99, "oxygen_bond_angstrom": 1.881, "share_of_its_oxygens_on_Si": 0.09, "share_of_its_oxygens_on_Hf": 0.73}}, "Si_O_Si_bridges": 47, "oxygens_on_one_Si": 2, "O_O_bonds": 0}, "HSE06_on_that_structure": {"vacuum_step_hafnia_less_silica_eV": -1.639, "slab_gap_eV": 4.905}, "structure_from_the_learned_potentials": {"cell_angstrom": [10.5, 10.5, 29.0], "elements": "O O O O Si O O Si O O O Si O O Si O O Si O O O O O O O O O O Si O Si O Si O O Si O Si O O O O Si O Si O O Si O O Si Si Si O O Si O O O O O Si Si O Si Si O Si Si Si O O O O O O O O O O O Hf Hf O Hf Hf O O O O O O O O O O O O O Hf O Hf O Hf O O O Hf O O O O Hf O O O O O Hf O Hf O Hf Hf Hf Hf Hf Hf Hf Hf O O O Hf Hf O O Hf O O O Hf O Hf Ga O O Ga Ga Ga Ga O O Ga O O O O O O O Ga O Ga", "tags": "10111101010011110011001101001001100010001001010101010111000000010100100111211111222121211122212122222212121112221111221211211111212212222222111211111111111111111111", "positions_angstrom": [[0.982, 1.939, 10.042], [8.316, 8.392, 5.635], [6.451, 3.119, 15.452], [1.334, 0.448, 12.174], [1.155, 1.982, 11.651], [8.741, 4.793, 12.434], [6.318, 6.711, 5.457], [3.964, 2.442, 11.996], [1.421, 1.264, 5.711], [6.58, 0.505, 10.555], [6.534, 1.057, 6.136], [5.37, 5.598, 6.148], [4.673, 9.258, 10.488], [4.406, 5.036, 9.683], [8.829, 8.815, 11.609], [10.394, 2.694, 12.381], [9.181, 1.003, 5.777], [1.27, 0.757, 9.008], [8.444, 10.232, 12.258], [7.911, 2.338, 11.764], [0.269, 9.429, 5.911], [5.67, 9.144, 5.943], [8.195, 7.48, 12.316], [3.272, 7.391, 9.371], [2.613, 5.385, 7.752], [6.633, 5.588, 11.156], [7.86, 4.992, 8.313], [8.038, 2.604, 7.493], [5.047, 5.272, 11.152], [3.978, 0.631, 5.912], [2.709, 4.539, 6.367], [9.07, 6.187, 10.241], [3.739, 7.976, 10.828], [3.137, 3.019, 6.665], [5.168, 0.045, 8.209], [8.206, 8.943, 8.536], [1.333, 9.862, 9.81], [0.126, 0.5, 6.294], [1.202, 4.577, 5.775], [2.591, 0.856, 8.081], [2.416, 2.938, 11.888], [9.595, 8.329, 7.957], [6.825, 8.054, 6.218], [4.388, 6.709, 11.648], [2.78, 1.459, 6.58], [4.239, 1.419, 10.688], [8.992, 4.563, 5.973], [8.124, 6.046, 11.567], [10.44, 6.802, 5.983], [6.428, 0.933, 13.305], [10.389, 5.257, 6.456], [1.274, 9.51, 11.401], [3.793, 6.082, 8.592], [10.428, 8.691, 11.698], [9.409, 3.665, 10.115], [7.295, 0.859, 11.986], [3.939, 5.173, 5.48], [8.042, 10.459, 7.97], [7.034, 8.044, 7.847], [0.086, 0.824, 7.906], [4.993, 6.322, 7.549], [9.786, 8.22, 6.342], [7.77, 4.099, 6.963], [8.226, 8.85, 10.112], [9.235, 4.966, 9.182], [5.12, 0.216, 9.908], [6.305, 4.276, 6.305], [5.329, 0.082, 6.586], [9.101, 3.381, 11.683], [7.97, 1.132, 6.858], [10.423, 5.112, 8.09], [2.509, 8.524, 11.724], [4.735, 5.403, 17.82], [10.149, 3.592, 19.923], [5.775, 7.047, 23.489], [9.842, 7.024, 19.828], [4.693, 3.619, 19.864], [7.942, 1.84, 18.108], [4.704, 0.12, 19.917], [4.42, 8.866, 18.085], [8.538, 1.795, 21.727], [1.818, 8.792, 23.115], [4.404, 0.044, 22.016], [7.173, 10.418, 19.425], [9.651, 3.545, 22.016], [5.975, 5.23, 19.445], [5.816, 5.29, 21.533], [3.967, 1.714, 13.454], [7.277, 3.581, 19.852], [7.133, 6.979, 19.538], [8.217, 7.041, 23.542], [2.965, 0.043, 23.54], [3.288, 5.294, 21.728], [4.919, 1.843, 17.972], [0.524, 7.045, 23.487], [2.456, 2.216, 18.782], [5.775, 3.543, 23.491], [0.567, 8.791, 21.53], [2.965, 3.543, 23.543], [1.817, 5.293, 23.115], [8.216, 0.042, 23.54], [7.07, 8.792, 23.117], [1.705, 8.13, 17.474], [1.818, 1.791, 23.116], [1.935, 7.148, 19.739], [0.566, 5.294, 21.529], [9.847, 10.487, 19.741], [0.673, 8.725, 19.242], [4.632, 7.0, 19.867], [3.288, 1.794, 21.727], [8.54, 8.792, 21.726], [8.537, 5.294, 21.725], [8.396, 7.014, 17.983], [8.314, 6.265, 15.85], [1.13, 5.914, 15.312], [5.831, 10.408, 15.929], [8.216, 3.545, 23.543], [5.816, 1.785, 21.534], [3.368, 6.988, 18.194], [0.565, 1.784, 21.531], [3.672, 3.593, 17.865], [9.647, 8.581, 17.826], [7.068, 1.791, 23.118], [5.953, 8.779, 19.395], [10.028, 1.936, 15.895], [0.737, 5.498, 19.478], [0.656, 1.547, 19.273], [8.74, 3.632, 18.435], [4.402, 3.544, 22.02], [6.225, 1.773, 19.468], [2.965, 7.043, 23.541], [5.816, 8.791, 21.533], [1.914, 10.342, 19.261], [9.654, 0.044, 22.014], [7.068, 5.293, 23.118], [3.288, 8.793, 21.726], [0.525, 3.545, 23.485], [4.403, 7.045, 22.017], [5.775, 0.044, 23.489], [0.524, 0.043, 23.487], [10.468, 2.72, 17.689], [8.445, 10.277, 17.773], [7.335, 4.992, 17.762], [9.654, 7.044, 22.014], [3.509, 0.549, 18.495], [8.425, 0.753, 15.774], [3.114, 0.214, 16.501], [4.482, 9.305, 16.227], [1.366, 10.157, 16.079], [10.04, 5.498, 15.892], [3.017, 1.871, 14.965], [0.076, 0.364, 17.239], [1.207, 1.382, 15.007], [7.401, 4.561, 15.842], [3.74, 7.6, 15.967], [4.816, 3.855, 11.94], [9.209, 3.807, 15.704], [3.232, 3.257, 16.029], [2.263, 5.084, 18.277], [9.922, 5.439, 17.858], [1.236, 8.965, 14.779], [1.907, 7.507, 15.568], [7.173, 8.641, 17.631], [6.649, 1.291, 15.07]]}, "structure_after_r2SCAN": {"cell_angstrom": [10.5, 10.5, 29.0], "elements": "O O O O Si O O Si O O O Si O O Si O O Si O O O O O O O O O O Si O Si O Si O O Si O Si O O O O Si O Si O O Si O O Si Si Si O O Si O O O O O Si Si O Si Si O Si Si Si O O O O O O O O O O O Hf Hf O Hf Hf O O O O O O O O O O O O O Hf O Hf O Hf O O O Hf O O O O Hf O O O O O Hf O Hf O Hf Hf Hf Hf Hf Hf Hf Hf O O O Hf Hf O O Hf O O O Hf O Hf Ga O O Ga Ga Ga Ga O O Ga O O O O O O O Ga O Ga", "tags": "10111101010011110011001101001001100010001001010101010111000000010100100111211111222121211122212122222212121112221111221211211111212212222222111211111111111111111111", "positions_angstrom": [[1.023, 1.956, 10.043], [8.316, 8.392, 5.635], [6.238, 3.396, 14.74], [1.326, 0.416, 12.123], [1.186, 1.955, 11.654], [8.778, 4.8, 12.437], [6.318, 6.711, 5.457], [4.068, 2.413, 11.988], [1.421, 1.264, 5.711], [6.723, 0.554, 10.302], [6.534, 1.057, 6.136], [5.37, 5.598, 6.148], [4.795, 9.254, 10.494], [4.424, 5.04, 9.674], [8.892, 8.786, 11.555], [10.424, 2.713, 12.365], [9.181, 1.003, 5.777], [1.27, 0.757, 9.008], [8.588, 10.274, 12.092], [7.92, 2.343, 11.835], [0.269, 9.429, 5.911], [5.67, 9.144, 5.943], [8.235, 7.489, 12.315], [3.322, 7.412, 9.365], [2.613, 5.385, 7.752], [6.671, 5.583, 11.17], [7.86, 4.992, 8.313], [8.038, 2.604, 7.493], [5.081, 5.272, 11.13], [3.978, 0.631, 5.912], [2.709, 4.539, 6.367], [9.1, 6.179, 10.245], [3.821, 7.993, 10.809], [3.137, 3.019, 6.665], [5.168, 0.045, 8.209], [8.206, 8.943, 8.536], [1.349, 9.854, 9.792], [0.126, 0.5, 6.294], [1.202, 4.577, 5.775], [2.591, 0.856, 8.081], [2.488, 2.829, 11.972], [9.595, 8.329, 7.957], [6.825, 8.054, 6.218], [4.442, 6.714, 11.632], [2.78, 1.459, 6.58], [4.33, 1.395, 10.69], [8.992, 4.563, 5.973], [8.156, 6.056, 11.566], [10.44, 6.802, 5.983], [6.285, 0.676, 12.903], [10.389, 5.257, 6.456], [1.305, 9.473, 11.381], [3.793, 6.082, 8.592], [10.482, 8.585, 11.598], [9.381, 3.65, 10.105], [7.371, 0.813, 11.771], [3.939, 5.173, 5.48], [8.042, 10.459, 7.97], [7.034, 8.044, 7.847], [0.086, 0.824, 7.906], [4.993, 6.322, 7.549], [9.786, 8.22, 6.342], [7.77, 4.099, 6.963], [8.193, 8.773, 10.102], [9.235, 4.966, 9.182], [5.193, 0.213, 9.869], [6.305, 4.276, 6.305], [5.329, 0.082, 6.586], [9.114, 3.382, 11.676], [7.97, 1.132, 6.858], [10.423, 5.112, 8.09], [2.588, 8.542, 11.699], [4.522, 5.651, 17.298], [9.942, 3.821, 19.349], [5.64, 7.269, 22.937], [9.642, 7.255, 19.257], [4.526, 3.849, 19.327], [7.717, 1.998, 17.421], [4.561, 0.36, 19.381], [4.171, 9.1, 17.638], [8.403, 2.018, 21.175], [1.683, 9.015, 22.563], [4.269, 0.266, 21.464], [6.967, 10.538, 18.614], [9.516, 3.768, 21.464], [5.811, 5.414, 18.881], [5.681, 5.512, 20.981], [4.192, 1.764, 13.49], [7.12, 3.752, 19.226], [6.964, 7.15, 19.002], [8.082, 7.264, 22.99], [2.83, 0.266, 22.988], [3.154, 5.516, 21.176], [4.739, 2.096, 17.42], [0.389, 7.268, 22.935], [2.29, 2.451, 18.344], [5.64, 3.765, 22.939], [0.432, 9.014, 20.978], [2.83, 3.765, 22.991], [1.682, 5.515, 22.563], [8.081, 0.265, 22.988], [6.935, 9.014, 22.565], [1.424, 8.523, 16.824], [1.683, 2.013, 22.564], [1.677, 7.446, 19.076], [0.431, 5.516, 20.977], [9.774, 10.73, 19.358], [0.331, 9.027, 18.653], [4.428, 7.203, 19.317], [3.153, 2.017, 21.175], [8.405, 9.015, 21.174], [8.402, 5.517, 21.173], [8.151, 7.176, 17.38], [8.191, 6.42, 15.233], [1.017, 6.09, 14.756], [5.946, 10.612, 15.634], [8.081, 3.767, 22.991], [5.681, 2.007, 20.982], [3.14, 7.234, 17.653], [0.43, 2.007, 20.979], [3.447, 3.856, 17.391], [9.192, 8.864, 17.301], [6.933, 2.014, 22.566], [5.771, 8.916, 18.848], [9.936, 2.048, 15.333], [0.51, 5.743, 18.922], [0.463, 1.775, 18.804], [8.575, 3.77, 17.782], [4.268, 3.767, 21.468], [6.083, 1.947, 18.869], [2.83, 7.265, 22.989], [5.681, 9.013, 20.981], [1.704, 10.564, 18.622], [9.519, 0.266, 21.462], [6.933, 5.515, 22.566], [3.153, 9.016, 21.174], [0.39, 3.768, 22.933], [4.268, 7.268, 21.465], [5.64, 0.267, 22.937], [0.389, 0.266, 22.935], [10.318, 2.821, 17.162], [7.841, 10.412, 16.711], [7.126, 5.155, 17.15], [9.519, 7.266, 21.462], [3.327, 0.806, 18.019], [8.222, 1.063, 14.969], [3.044, 0.383, 16.004], [4.468, 9.52, 15.844], [1.208, 10.14, 15.704], [9.916, 5.656, 15.33], [2.918, 1.927, 14.774], [-0.281, 0.425, 16.578], [1.148, 1.491, 14.589], [7.284, 4.734, 15.238], [3.619, 7.858, 15.468], [4.856, 3.853, 11.898], [9.06, 3.951, 15.288], [2.974, 3.503, 15.581], [2.047, 5.339, 17.743], [9.747, 5.648, 17.277], [1.177, 9.171, 14.174], [1.842, 7.676, 14.86], [6.727, 8.577, 16.906], [6.371, 1.581, 14.479]]}, "run_times": ["melt and quench of 2 cells with the learned potential PET-MAD, 64 runs (164 atoms): 2,658 to 6,344 s each on 4 vCPUs (AMD EPYC, Intel Xeon).", "r²SCAN relaxation, 128 runs (164 atoms): 89 to 1,094 s each on 16 vCPUs (AMD EPYC, Intel Xeon).", "HSE06 single point, 4 runs (164 atoms): 358 to 728 s each on 16 vCPUs (AMD EPYC, Intel Xeon)."]}